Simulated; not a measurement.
{"formula": "C13H11BrN2O3S", "space_group": "P2_1", "property": "effective masses", "method": {"name": "r²SCAN+rVV10 without spin–orbit coupling or phonons, as the bare bands' conductivity masses, averaged over each edge's carriers at 300 K", "program": "The DFT code and BoltzTraP2 26.3.1"}, "notes": ["A carrier's mass is the harmonic mean over directions.", "The distance to the next band is the least at one k-point, among the states within 0.1 eV of the edge.", "A density-of-states mass gives the effective density of states at 300 K, and can lie under the conductivity mass where a band isn't parabolic.", "Values are capped at 50 mₑ. A heavier mass is only rough, and the interpolation's noise can make it far too light.", "Coordinates of k are in the reciprocal axes of the conventional cell.", "The remaining notes are on the crystal's structure and ground state.", "In a crystal of molecules, the gap in r²SCAN+rVV10 was typically 35 to 45% narrower than by G₀W₀ in our tests."], "values": {"electron_mass_mₑ": 14, "electron_masses_by_direction_mₑ": {"along b": 6.0, "along a": 21, "normal to the ab plane": "over 50"}, "electron_density_of_states_mass_mₑ": 9.9, "effective_density_of_conduction_states_at_300_K_per_cm3": 7.8e+20, "conduction_bottom_at": "zone-boundary point k = (0.5, 0.5, −0.5)", "distance_to_the_next_conduction_band_eV": 0.0, "hole_mass_mₑ": 3.1, "hole_masses_by_direction_mₑ": {"along b": 1.1, "along a": "over 50", "normal to the ab plane": "over 50"}, "hole_density_of_states_mass_mₑ": 7.3, "effective_density_of_valence_states_at_300_K_per_cm3": 4.9e+20, "valence_top_at": "zone-boundary point k = (0.5, 0.5, −0.5)", "distance_to_the_next_valence_band_eV": 0.0}, "structure": {"cell": {"a": 6.07, "b": 4.454, "c": 23.4, "beta": 93.93}, "sites": [["C", "2a", -0.0035, 0, 0.1686], ["C", "2a", 0.029, 0.9624, 0.7129], ["C", "2a", 0.0505, 0.2004, 0.3767], ["C", "2a", 0.0835, 0.2862, 0.7918], ["C", "2a", 0.077, 0.8348, 0.9112], ["C", "2a", 0.1167, 0.3889, 0.334], ["C", "2a", 0.1405, 0.437, 0.0938], ["C", "2a", 0.1499, 0.6207, 0.8744], ["C", "2a", 0.1622, 0.5821, 0.6278], ["C", "2a", 0.2188, 0.0988, 0.1734], ["C", "2a", 0.24, 0.8332, 0.7177], ["C", "2a", 0.2866, 0.3202, 0.1361], ["C", "2a", 0.3062, 0.6444, 0.6752], ["H", "2a", 0.1612, 0.1494, 0.4137], ["H", "2a", 0.1947, 0.6077, 0.0649], ["H", "2a", 0.2609, 0.2418, 0.7956], ["H", "2a", 0.2044, 0.6923, 0.4995], ["H", "2a", 0.2793, 0.4902, 0.3376], ["H", "2a", 0.3184, 0.5396, 0.8784], ["H", "2a", 0.2751, 0.8335, 0.2356], ["H", "2a", 0.3539, 0.8738, 0.7545], ["H", "2a", 0.4547, 0.4027, 0.1409], ["H", "2a", 0.4471, 0.7613, 0.5369], ["H", "2a", 0.4694, 0.5451, 0.6786], ["O", "2a", 0.0806, 0.2014, 0.544], ["O", "2a", 0.3627, 0.9846, 0.2133], ["O", "2a", 0.4562, 0.2153, 0.5939], ["N", "2a", 0.0484, 0.6639, 0.2472], ["N", "2a", 0.3372, 0.6009, 0.5225], ["S", "2a", 0.2611, 0.3707, 0.5713], ["Br", "2a", 0.2771, 1.0013, 0.9688]], "relaxed_in": "r²SCAN+rVV10", "starting_structure": "a measured one from the Crystallography Open Database"}, "ground_state": {"method": "r²SCAN+rVV10", "program": "dft", "energy_above_hull_meV_per_atom": 279, "magnetic_order": "none"}, "notes_on_the_results": {"notes": ["Electrons, whose edge lies at the zone-boundary point k = (0.5, 0.5, −0.5): 5.96 mₑ along b, 20.9 along a and over 5900 normal to the ab plane, with a harmonic mean of 13.9. Their density-of-states mass, with all bands and valleys, is 9.88 mₑ. Two bands meet at the edge, to within 5 meV.", "Holes, whose edge lies at the zone-boundary point k = (0.5, 0.5, −0.5): 1.05 mₑ along b, 170 along a and 950 normal to the ab plane, with a harmonic mean of 3.12. Their density-of-states mass, with all bands and valleys, is 7.27 mₑ. Two bands meet at the edge, to within 5 meV."], "on_the_method": {"known_error": "We have no test on crystals of molecules or on bands as narrow as its electrons' and holes', whose masses depend strongly on the functional, and whose real carriers often hop as small polarons."}}, "run_times": {"this_property": ["r²SCAN+rVV10 single point with band energies, 6 runs (62 atoms, 18 k-points): from 12 s (bands at 2 k-points) to 2.2 min (bands at 320 k-points) on 16 vCPUs, summing to 7.3 min.", "BoltzTraP2, band interpolation and Boltzmann transport (62 atoms, 4 bands, 359 irreducible k-points): 3 s on 4 vCPUs (AMD EPYC).", "Together these used 2.0 vCPU-hours."]}}